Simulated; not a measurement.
{"formula": "C13H12ClNO3S", "space_group": "P-1", "property": "electric field gradients and quadrupole couplings", "method": {"name": "r²SCAN+rVV10", "program": "dft", "known_error": "In our tests on 74 crystals, 83 quadrupole couplings of various elements lay typically 10% from the measured ones, and within 25% four times in five, though small ones can be far off."}, "notes": ["The gradients are for atoms at rest. Vzz is the tensor's principal value of largest size. A coupling is the size of eQVzz/h, for the isotope's tabulated quadrupole moment Q (Stone, IAEA, INDC(NDS)-0833, 2021). A site's number counts its element's sites in the structure's order.", "Our tests had no ²H, and no ¹⁴N in a molecule. Where water or a CH₃, NH₃ or NH₄ group turns, a measured coupling is an average, and can be far smaller.", "The remaining notes are on the crystal's structure and ground state.", "In a crystal of molecules, the gap in r²SCAN+rVV10 was typically 35 to 45% narrower than by G₀W₀ in our tests."], "caution": "Some of these results are doubtful; see the notes after them.", "values": {"sites": {"C1": {"Vzz_1e21_V_per_m2": 3.08, "asymmetry": 0.23}, "C2": {"Vzz_1e21_V_per_m2": 3.02, "asymmetry": 0.11}, "C3": {"Vzz_1e21_V_per_m2": 3.11, "asymmetry": 0.21}, "C4": {"Vzz_1e21_V_per_m2": -2.19, "asymmetry": 0.11}, "C5": {"Vzz_1e21_V_per_m2": 2.94, "asymmetry": 0.13}, "C6": {"Vzz_1e21_V_per_m2": 2.23, "asymmetry": 0.14}, "C7": {"Vzz_1e21_V_per_m2": 3.7, "asymmetry": 0.09}, "C8": {"Vzz_1e21_V_per_m2": 1.95, "asymmetry": 0.18}, "C9": {"Vzz_1e21_V_per_m2": 3.41, "asymmetry": 0.92}, "C10": {"Vzz_1e21_V_per_m2": -2.97, "asymmetry": 0.41}, "C11": {"Vzz_1e21_V_per_m2": 4.69, "asymmetry": 0.17}, "C12": {"Vzz_1e21_V_per_m2": 2.13, "asymmetry": 0.3}, "C13": {"Vzz_1e21_V_per_m2": -2.45, "asymmetry": 0.46}, "H1": {"Vzz_1e21_V_per_m2": 2.85, "asymmetry": 0.06, "isotope": "2H", "quadrupole_coupling_size_MHz": 0.197, "highest_NQR_line_MHz": 0.151}, "H2": {"Vzz_1e21_V_per_m2": 2.86, "asymmetry": 0.05, "isotope": "2H", "quadrupole_coupling_size_MHz": 0.198, "highest_NQR_line_MHz": 0.151}, "H3": {"Vzz_1e21_V_per_m2": 2.89, "asymmetry": 0.08, "isotope": "2H", "quadrupole_coupling_size_MHz": 0.2, "highest_NQR_line_MHz": 0.154}, "H4": {"Vzz_1e21_V_per_m2": 2.69, "asymmetry": 0.08, "isotope": "2H", "quadrupole_coupling_size_MHz": 0.186, "highest_NQR_line_MHz": 0.143}, "H5": {"Vzz_1e21_V_per_m2": 2.83, "asymmetry": 0.07, "isotope": "2H", "quadrupole_coupling_size_MHz": 0.196, "highest_NQR_line_MHz": 0.15}, "H6": {"Vzz_1e21_V_per_m2": 2.93, "asymmetry": 0.09, "isotope": "2H", "quadrupole_coupling_size_MHz": 0.202, "highest_NQR_line_MHz": 0.156}, "H7": {"Vzz_1e21_V_per_m2": 2.86, "asymmetry": 0.06, "isotope": "2H", "quadrupole_coupling_size_MHz": 0.198, "highest_NQR_line_MHz": 0.151}, "H8": {"Vzz_1e21_V_per_m2": 2.89, "asymmetry": 0.05, "isotope": "2H", "quadrupole_coupling_size_MHz": 0.2, "highest_NQR_line_MHz": 0.152}, "H9": {"Vzz_1e21_V_per_m2": 2.71, "asymmetry": 0.09, "isotope": "2H", "quadrupole_coupling_size_MHz": 0.187, "highest_NQR_line_MHz": 0.145}, "H10": {"Vzz_1e21_V_per_m2": 2.91, "asymmetry": 0.08, "isotope": "2H", "quadrupole_coupling_size_MHz": 0.201, "highest_NQR_line_MHz": 0.154}, "H11": {"Vzz_1e21_V_per_m2": 2.7, "asymmetry": 0.08, "isotope": "2H", "quadrupole_coupling_size_MHz": 0.187, "highest_NQR_line_MHz": 0.144}, "H12": {"Vzz_1e21_V_per_m2": 3.15, "asymmetry": 0.18, "isotope": "2H", "quadrupole_coupling_size_MHz": 0.218, "highest_NQR_line_MHz": 0.173}, "O1": {"Vzz_1e21_V_per_m2": 17.4, "asymmetry": 0.7, "isotope": "17O", "quadrupole_coupling_size_MHz": 10.8, "highest_NQR_line_MHz": 3.0}, "O2": {"Vzz_1e21_V_per_m2": 11.7, "asymmetry": 0.22, "isotope": "17O", "quadrupole_coupling_size_MHz": 7.21, "highest_NQR_line_MHz": 2.14}, "O3": {"Vzz_1e21_V_per_m2": 12.0, "asymmetry": 0.15, "isotope": "17O", "quadrupole_coupling_size_MHz": 7.46, "highest_NQR_line_MHz": 2.23}, "N": {"Vzz_1e21_V_per_m2": -9.36, "asymmetry": 0.38, "isotope": "14N", "quadrupole_coupling_size_MHz": 4.63, "highest_NQR_line_MHz": 3.91}, "S": {"Vzz_1e21_V_per_m2": 4.52, "asymmetry": 0.22, "isotope": "33S", "quadrupole_coupling_size_MHz": 7.59, "highest_NQR_line_MHz": 3.82}, "Cl": {"Vzz_1e21_V_per_m2": 34.7, "asymmetry": 0.09, "Vzz_axis": "towards a neighbouring C", "isotope": "35Cl", "quadrupole_coupling_size_MHz": 68.6, "highest_NQR_line_MHz": 34.4}}}, "structure": {"cell": {"a": 7.975, "b": 8.678, "c": 10.484, "alpha": 77, "beta": 75.77, "gamma": 66.89}, "sites": [["C", "2i", 0.0148, 0.1219, 0.3349], ["C", "2i", 0.0807, 0.2757, 0.5151], ["C", "2i", 0.0997, 0.6833, 0.5022], ["C", "2i", 0.1303, 0.7627, 0.5913], ["C", "2i", 0.1946, 0.0837, 0.3524], ["C", "2i", 0.1923, 0.4848, 0.1203], ["C", "2i", 0.227, 0.1592, 0.4431], ["C", "2i", 0.2172, 0.3665, 0.0403], ["C", "2i", 0.241, 0.6247, 0.0626], ["C", "2i", 0.2871, 0.39, 0.9051], ["C", "2i", 0.2788, 0.1313, 0.872], ["C", "2i", 0.3161, 0.6487, 0.9288], ["C", "2i", 0.3383, 0.532, 0.8489], ["H", "2i", 0.0151, 0.9393, 0.7315], ["H", "2i", 0.1081, 0.3326, 0.5861], ["H", "2i", 0.137, 0.466, 0.2255], ["H", "2i", 0.1353, 0.1568, 0.9224], ["H", "2i", 0.2153, 0.5943, 0.4459], ["H", "2i", 0.1776, 0.2578, 0.0846], ["H", "2i", 0.3096, -0.0084, 0.298], ["H", "2i", 0.3665, 0.1261, 0.4586], ["H", "2i", 0.3057, 0.0666, 0.7876], ["H", "2i", 0.3614, 0.7544, 0.8874], ["H", "2i", 0.3719, 0.0528, 0.942], ["H", "2i", 0.448, 0.4413, 0.6694], ["O", "2i", 0.3125, 0.2847, 0.8187], ["O", "2i", 0.3548, 0.8547, 0.6703], ["O", "2i", 0.4803, 0.6837, 0.4846], ["N", "2i", 0.422, 0.544, 0.7135], ["S", "2i", 0.3582, 0.7209, 0.6092], ["Cl", "2i", 0.2152, 0.7742, 0.1596]], "relaxed_in": "r²SCAN+rVV10", "starting_structure": "a measured one from the Crystallography Open Database"}, "ground_state": {"method": "r²SCAN+rVV10", "program": "dft", "energy_above_hull_meV_per_atom": 279, "magnetic_order": "none"}, "notes_on_the_results": {"notes": ["By Löwdin's projections, Cl's p orbital along the axis of Vzz holds 1.28 electrons, and the two across it 1.94 each on average. These counts move charge from anions to cations, so they compare only between sites with like neighbours, and to about 0.03 electron. In our tests such counts followed large changes of a gradient, but not always those of about 10%.", "Where the asymmetry is near 1, Vzz's sign and axis say little.", "The remaining notes are on the crystal's structure and ground state.", "Its volume ends 6% smaller than in the measured structure from which it began. The calculation leaves out thermal and zero-point expansion."]}, "run_times": {"this_property": ["r²SCAN+rVV10 single point with electric field gradients (62 atoms, 60 k-points): 26 s on 16 vCPUs (Intel Xeon).", "r²SCAN+rVV10 single point (62 atoms, 60 k-points): 35 s on 16 vCPUs (AMD EPYC).", "Together these used 16 vCPU-minutes."]}}